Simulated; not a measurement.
{"formula": "KCuPO4·H2O", "space_group": "P2_1/c", "property": "relaxed structure and formation energy", "method": {"name": "r²SCAN", "program": "dft", "known_error": "On oxides and halides in our tests, it missed measured formation enthalpies by 0.07 eV per atom and volumes by 1% on average. Its competing phases and elements may have used any of our builds. Put on one zero, their energies agreed within 0.13 meV per atom in nine of ten, but about one magnetic run in fifty ended in another state."}, "notes": ["The hull is built from a list of measured and predicted phases of these elements, in the same method. Most of those were relaxed by a learned potential and then loosely by DFT, which in a few left the potential's cell as it was.", "In our tests the cohesive energies of 22 transition metals missed by 0.4 eV per atom on average, and a compound carries its elements' errors in proportion.", "The formation energy leaves out zero-point energy, which matters with so much hydrogen.", "A label such as H1 counts that element's sites, in the structure's order.", "The formation energy is relative to bcc K, fcc Cu, H₂ molecules, black P (measured enthalpies usually start from red P or else from white P, which lies higher) and O₂ molecules.", "Our list of phases has no other structure of this formula, so none was compared.", "r²SCAN can choose the wrong magnetic order, or give one to a crystal that really has none."], "caution": "Some of these results are doubtful; see the notes after them.", "structure": {"cell": {"a": 10.505, "b": 6.789, "c": 6.698, "beta": 93.41}, "sites": [["K", "4e", 0.1817, 0.0759, 0.456], ["Cu", "4e", 0.4933, 0.206, 0.7209], ["H", "4e", 0.0888, 0.6213, 0.3353], ["H", "4e", 0.1021, 0.719, 0.6679], ["P", "4e", 0.3229, 0.53, 0.4945], ["O", "4e", 0.0486, 0.6727, 0.2109], ["O", "4e", 0.1869, 0.5273, 0.5556], ["O", "4e", 0.3368, 0.1208, 0.8244], ["O", "4e", 0.3646, 0.74, 0.437], ["O", "4e", 0.4182, 0.0328, 0.1763]], "relaxed_in": "r²SCAN", "before_relaxation": {"source": "a measured one from the Crystallography Open Database", "space_group": "P2_1/c", "cell": {"a": 10.538, "b": 6.783, "c": 6.721, "beta": 93.01}, "sites": [["K", "4e", 0.1837, 0.0762, 0.463], ["Cu", "4e", 0.4931, 0.2039, 0.7219], ["H", "4e", 0.078, 0.652, 0.324], ["H", "4e", 0.087, 0.729, 0.685], ["P", "4e", 0.3238, 0.5332, 0.5015], ["O", "4e", 0.04, 0.6778, 0.219], ["O", "4e", 0.188, 0.5339, 0.5601], ["O", "4e", 0.3383, 0.1136, 0.8288], ["O", "4e", 0.3717, 0.7423, 0.4522], ["O", "4e", 0.4154, 0.0358, 0.1826]]}}, "values": {"formation_energy_eV_per_atom": -1.724, "energy_above_hull_meV_per_atom": 1, "cohesive_energy_eV_per_atom": 4.42, "band_gap_eV": 1.74, "gap_is_direct": true, "least_direct_gap_eV": 1.74, "density_g_per_cm3": 3.0, "volume_Å3_per_atom": 11.92, "magnetic_order": "antiferromagnetic", "kind_of_order_is_decided_in_this_method": true, "net_moment_μB_per_formula_unit": 0.0, "dimensions_of_bonding": 3, "is_polar": false, "nearest_neighbours_Å": {"H–O": 0.98, "P–O": 1.51, "Cu–O": 1.91, "K–O": 2.69}, "neighbours": {"K": "8 O at 2.69 to 3.21 Å [1 more O at 3.45 Å]", "Cu": "5 O (4 at 1.91 to 1.97 and 1 at 2.67 Å) [CuO₄ square]", "H1 and H2": "1 O at 0.98 Å, facing 1 O at 1.77 to 1.86 Å (O–H···O 172°)", "P": "4 O (1 at 1.51, 2 at 1.55 and 1 at 1.59 Å)", "O1": "2 H at 0.98 Å (107° apart) and 2 K at 2.69 and 2.83 Å (K–O–K 94°)", "O2": "1 P at 1.51 Å and 2 K at 2.78 and 3.14 Å", "O3": "1 P at 1.55 Å, 1 Cu at 1.91 Å (P–O–Cu 126°) and 2 K at 2.80 and 2.89 Å", "O4": "1 P at 1.55 Å, 2 Cu at 1.92 and 2.67 Å and 1 K at 2.99 Å", "O5": "1 P at 1.59 Å, 2 Cu at 1.96 and 1.97 Å and 1 K at 3.21 Å"}, "shortest_distances_of_other_pairs_Å": {"Cu–P": 2.89, "Cu–Cu": 3.4, "K–P": 3.42, "K–Cu": 3.74}, "lowest_mixture_of_other_formulas": [{"formula": "KH2PO4", "space_group": "Fdd2", "share_of_atoms": 0.8, "formation_energy_eV_per_atom": -1.964, "structure_is_from": "the Materials Project"}, {"formula": "CuO", "space_group": "C2/c", "share_of_atoms": 0.2, "formation_energy_eV_per_atom": -0.771, "structure_is_from": "the Materials Project"}], "energy_above_that_mixture_meV_per_atom": 1}, "measured": ["Measured at an unlisted temperature: a = 10.538 Å, b = 6.783 Å, c = 6.721 Å and β = 93.01° (Brunel-Laügt and Tordjman, Acta Crystallographica B 32, 203, 1976; COD 2106035). The relaxed volume is 0.6% smaller. In the measured cell, the relaxed fractional coordinates put every atom but H within 0.13 Å of its measured place, and every H within 0.25 Å. A measured place of H is often rough, above all where it was found with X-rays, which hardly see H and put it too near the atom that it is bonded to.", "Measured: volume 11.99 Å³/atom (diffraction)."], "notes_on_the_results": {"notes": ["DFT reaches this structure both by itself and after a learned potential has taken the relaxation's first steps. No distortion of lower symmetry was looked for, except any that an order of spins or orbitals brings, so the crystal may be unstable against one.", "Through its 5 O, Cu shares an edge with 1 P, and corners with 4 Cu (Cu–O–Cu 94 to 121°) and 3 P. Through its 4 O, P shares an edge with 1 Cu, and corners with 3 Cu. That count leaves out K.", "The relaxed crystal is itself among the listed phases, one from the Materials Project, and the Materials Project or the COD lists a sample in its space group.", "The band gap is direct, at the zone-boundary point k = (0, 0.5, 0). The conduction bands are as low at the zone-boundary point k = (0.5, 0.5, 0), to within 0.01 eV. Here k is in the reciprocal axes of the conventional cell.", "Without a U, the gap in r²SCAN of a compound with moments on an open d shell can be several times too narrow."]}, "run_times": {"relaxation_and_ground_state": ["The learned potential PET-MAD, first guess at the structure, which DFT may not use (40 atoms): 19 s on 4 vCPUs (Intel Xeon).", "r²SCAN single point, 23 runs (spin-polarised): from 9 s (40 atoms, 18 k-points, light settings) to 61 s (40 atoms, 90 k-points) on 16 vCPUs (AMD EPYC), summing to 6.7 min.", "r²SCAN single point (40 atoms, 18 k-points, light settings): 15 s on 4 vCPUs (AMD EPYC).", "r²SCAN relaxation, 3 runs (40 atoms, spin-polarised): from 23 s (18 k-points, 8 steps) to 39 s (24 k-points, 7 steps) on 16 vCPUs (AMD EPYC), summing to 93 s.", "r²SCAN single point with band energies, 3 runs (40 atoms, 90 k-points, spin-polarised): from 60 s (bands at 10 k-points) to 96 s (bands at 74 k-points) on 16 vCPUs (AMD EPYC), summing to 4.0 min.", "Together these used 3.3 vCPU-hours."]}}